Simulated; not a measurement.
{"formula": "NaZnAs", "space_group": "P4/nmm", "property": "dielectric response", "method": {"name": "r²SCAN perturbation theory, at 0 K", "program": "dft", "known_error": "In our tests against measurements, in r²SCAN, electronic permittivities of main-group and closed-shell compounds were typically 4% too high (65 crystals), and static ones under 20 were 4% off (85, mostly measured at room temperature)."}, "notes": ["In our tests on crystals that have gaps under 1.5 eV and no Pb or Bi, the electronic permittivity was up to 40% off.", "The indices and the reflectance, at normal incidence, hold well below the gap and above the vibrations, and the polarisability is by Clausius and Mossotti's relation. A single permittivity is a mean over directions, and the single index and the reflectance follow from the mean electronic permittivity. The principal indices are listed lowest first, and the birefringence is their spread.", "Tensors have x along a and y in the plane of a and b, and a Born tensor is that of the atom at its site's listed position, with a row for each direction of the field.", "The listed frequencies are harmonic, at Γ and transverse, with each degenerate set given once. Stability away from Γ wasn't calculated."], "caution": "Some of these results are doubtful; see the notes after them.", "values": {"static_permittivity": 17.4, "electronic_permittivity": 9.25, "ionic_permittivity": 8.11, "refractive_index": 3.04, "principal_refractive_indices": [2.663, 3.214, 3.214], "birefringence": 0.551, "reflectance_below_the_gap": 0.255, "electronic_polarisability_Å3_per_formula_unit": 10.6, "static_permittivity_tensor": [[20.1, 0, 0], [0, 20.1, 0], [0, 0, 11.9]], "electronic_permittivity_tensor": [[10.3, 0, 0], [0, 10.3, 0], [0, 0, 7.09]], "born_charges_e": [{"site": "Na", "mean": 1.22, "tensor": [[1.11, 0, 0], [0, 1.11, 0], [0, 0, 1.44]]}, {"site": "Zn", "mean": 1.69, "tensor": [[2.22, 0, 0], [0, 2.22, 0], [0, 0, 0.63]]}, {"site": "As", "mean": -2.91, "tensor": [[-3.33, 0, 0], [0, -3.33, 0], [0, 0, -2.07]]}], "infrared_active_frequencies_cm-1": [121, 153, 155, 229], "permittivity_that_each_adds": [0.22, 6.27, 1.53, 0.09], "other_optical_frequencies_cm-1": [77, 128, 141, 168, 182, 189], "highest_polar_longitudinal_frequency_cm-1": 237}, "structure": {"origin_choice": 2, "cell": {"a": 4.141, "c": 7.053}, "sites": [["Na", "2c", 0.25, 0.25, 0.3512], ["Zn", "2a", 0.75, 0.25, 0], ["As", "2c", 0.25, 0.25, 0.7829]], "relaxed_in": "r²SCAN", "starting_structure": "a calculated one from the Materials Project"}, "ground_state": {"method": "r²SCAN", "program": "dft", "energy_above_hull_meV_per_atom": 0, "magnetic_order": "none"}, "notes_on_the_results": {"notes": ["The k-mesh may be coarse for the vibrations. It wasn't refined further, since a small error in their forces would change the static permittivity by under 4%.", "The least direct gap is only 0.94 eV in r²SCAN, whose gaps are usually too narrow, so the electronic permittivity and the figures that grow with it may be too large. In our tests r²SCAN's ε∞ was 7% above measurement in GaAs, but 29% in Cu₂O, whose band edge has d states.", "Of the 8.11 that the ions add to the mean permittivity, 6.28 comes from the vibration at 153 cm⁻¹ (kinetic energy 51% As, 31% Na and 19% Zn) and 1.53 from that at 155 cm⁻¹ (80% Na and 19% As). The lowest vibration that adds 0.1 or more is at 121 cm⁻¹ (55% Na and 41% Zn), and adds 0.22. The polar vibrations' mean frequency, weighted by what each adds and taken over inverse squares, is 153 cm⁻¹.", "The lowest optical vibration's kinetic energy is 65% As and 26% Zn, and the highest one's 60% Zn and 35% As.", "The structure's symmetry forbids piezoelectricity.", "The remaining notes are on the crystal's structure and ground state.", "At its size, the gap in r²SCAN is typically 20 to 40% too narrow, by our tests, and can be under half the real one."]}, "run_times": {"this_property": ["r²SCAN DFPT Γ-point phonons, permittivity and Born charges with their ground state (6 atoms, 192 k-points, 1,792-point k-mesh for the density and further k-points of its own for the field's response): 50 s on 16 vCPUs (AMD EPYC)."]}}